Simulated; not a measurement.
{"formula": "TaCr", "space_group": "P6_3/mmc", "property": "magnetic ground state among collinear orders", "method": {"name": "r²SCAN", "program": "dft", "known_error": "On metals of V to Ni other than oxides and halides in our tests, it told rightly whether a magnet has a net moment or is an antiferromagnet in 82 of 96, made strong magnets' net moments 14% too large on average, and gave moments to 13 of 22 that have no magnetic order. Its competing phases and elements may have used any of our builds. Put on one zero, their energies agreed within 0.13 meV per atom in nine of ten, but about one magnetic run in fifty ended in another state."}, "notes": ["The moments are spins alone, and a site's is that within a sphere whose radius is about 0.4 of its atom's shortest bond.", "A label such as Cr1 counts that element's sites, in the structure's order.", "The values with spin–orbit coupling rest on a further run, with no atom moved and the spins started along c. All the others leave it out.", "The polarisation is averaged over about 0.1 eV.", "Moments that are too large can reverse the polarisation's sign, as they do in iron.", "r²SCAN puts the magnetic metals Cr, Fe and Co too low in energy beside many of their compounds, so one that has been made can seem unstable, most of all where that element is among its competing phases.", "In our tests r²SCAN made most magnetic metals' net moments too large, a few by over half. A weak moment can be several times too large, and even a large one may not be real."], "caution": "Some of these results are doubtful; see the notes after them.", "values": {"magnetic_order": "ferrimagnetic", "kind_of_order_is_decided_in_this_method": false, "net_moment_μB_per_formula_unit": 0.01, "magnetisation_T": 0.005, "site_moments_μB": {"Cr1": [0.77, -0.39], "Cr2": [0.61, -1.1]}, "spin_polarisation_at_fermi_level_percent": 0, "with_spin_orbit": {"sizes_of_spin_moments_μB": {"Cr": {"from": 0.39, "to": 1.07}}}, "without_it_on_the_same_k_points": {"sizes_of_spin_moments_μB": {"Cr": {"from": 0.38, "to": 1.07}}}, "list_of_orders": [{"order": "the ground state's order (spins opposed in 2/3 of the Cr2–Cr2 pairs at 2.36 Å, 2/3 of the Cr1–Cr1 pairs at 2.49 Å and 1/3 of the Cr1–Cr2 pairs at 4.43 Å)", "energy_meV_per_magnetic_atom": -2.9}, {"order": "spins opposed in 2/3 of the Cr2–Cr2 pairs at 2.36 Å, all of the Cr1–Cr1 pairs at 2.49 Å and 1/4 of the Cr1–Cr2 pairs at 4.43 Å (0.2 to 0.9 μB on only 5/6 of the Cr)", "energy_meV_per_magnetic_atom": -2.8}, {"order": "spins opposed in all of the Cr2–Cr2 pairs at 2.36 Å, all of the Cr1–Cr1 pairs at 2.49 Å and none of the Cr1–Cr2 pairs at 4.43 Å (0.6 to 0.9 μB on only 2/3 of the Cr)", "energy_meV_per_magnetic_atom": -2.8}, {"order": "no moments", "energy_meV_per_magnetic_atom": 0}]}, "structure": {"cell": {"a": 4.987, "c": 16.713}, "sites": [["Ta", "4e", 0, 0, 0.0923], ["Ta", "4f", "1/3", "2/3", 0.1245], ["Ta", "4f", "1/3", "2/3", 0.6577], ["Cr", "6g", 0.5, 0, 0], ["Cr", "6h", 0.1581, 0.3162, 0.25]], "relaxed_in": "r²SCAN", "starting_structure": "a calculated one from the Open Quantum Materials Database"}, "ground_state": {"method": "r²SCAN", "program": "dft", "energy_above_hull_meV_per_atom": 104}, "notes_on_the_results": {"notes": ["By their coarse meshes of k-points, the list's energies can be several meV off.", "The magnetic order is undecided, since the lowest states are too close to rank with confidence. The values are for one of them. Spins are opposed in 2/3 of the Cr2–Cr2 pairs at 2.37 Å and in 2/3 at 2.62 Å.", "This is the lowest state found from 31 collinear starts. The list's distances and energies, per magnetic atom, are from rougher runs with fewer k-points, on the structure relaxed from parallel spins. With the two compared states relaxed and with the full k-points, this state lies 3.0 meV per magnetic atom below the state without moments. The list leaves out further states, from −2.8 up. The atoms that count as magnetic here are 2/3 of the Cr.", "In its magnetic order, a distortion shifts atoms by up to 0.01 Å, which is averaged out in the structure that is given."]}}